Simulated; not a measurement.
{"formula": "YPtZn2", "space_group": "Cmcm", "property": "optical response and colour of a metal", "method": {"name": "r²SCAN", "program": "dft", "known_error": "In our tests on 21 metals, its reflectance near 633 nm missed the measured one by 4 percentage points in the median, but by 19 to 28 in copper, TiN and AuAl₂, and in an earlier test by 38 in VN."}, "notes": ["The spectrum is that of independent particles, without local fields or spin–orbit coupling. The free electrons' damping isn't calculated, but taken as 0.1 eV. The transitions between bands are smeared by 0.1 eV, and their lifetimes, which would smooth peaks and dips, are left out.", "A reflectance is a flat surface's at normal incidence, and the colour is that of its mirror reflection in daylight. They and ε are means over polarisations. The film is free-standing and has that mean ε, and the sunlight is AM1.5G. The sphere is far smaller than the wavelength, and a value for a range is a mean over photon energy.", "The lowest plasmon is taken as the first energy at which ε₁ rises through zero with an ε₂ under 2, or under 5 if that zero is sharp. The strongest peak of energy loss can lie far higher."], "values": {"unscreened_plasma_energy_of_free_electrons_eV": 4.69, "least_unscreened_plasma_energy_over_polarisations_eV": 3.7, "polarisation_of_plasmon_and_onset": "along c", "lowest_plasmon_eV": 4.93, "interband_onset_eV": null, "width_of_clear_window_above_plasmon_eV": 0.0, "reflectance_percent": {"450 nm": 51, "550 nm": 55, "633 nm": 61, "650 nm": 63}, "permittivity_at_633_nm": {"ε1": -7.6, "ε2": 14}, "interband_ε2": {"0.5 eV": 77, "0.75 eV": 46, "1 eV": 36, "1.25 eV": 27, "1.5 eV": 20, "2 eV": 13, "3 eV": 10, "5 eV": 4.8}, "plasmonic_quality_−ε1/ε2_at_633_nm": 0.54, "colour_CIELAB": {"L*": 80, "a*": 1, "b*": 5, "C*": 5}, "sunlight_absorbed_by_an_opaque_piece_percent": 35, "daylight_through_a_10_nm_film_percent": 32, "width_of_hyperbolic_range_eV": 0.0, "absorption_of_a_small_sphere_in_water_um2_per_um3": {"400 to 700 nm": 21, "700 to 1350 nm": 4.8}, "mean_interband_ε2_from_800_to_2500_nm": 38}, "structure": {"cell": {"a": 4.341, "b": 9.682, "c": 6.917}, "sites": [["Y", "4c", 0, 0.0822, 0.25], ["Pt", "4c", 0, 0.79, 0.25], ["Zn", "8f", 0, 0.3691, 0.0594]], "relaxed_in": "r²SCAN", "starting_structure": "a calculated one from the Alexandria database"}, "ground_state": {"method": "r²SCAN", "program": "dft", "energy_above_hull_meV_per_atom": 33, "magnetic_order": "none"}, "notes_on_the_results": {"notes": ["The free electrons' plasma energy is 4.69 eV (5.0 along a, 3.7 along b and 5.2 along c). The plasmon is given for light polarised along c, where the crystal conducts best. That polarisation's ε₁ first rises through zero at 2.68 eV, but with an ε₂ of 7.7 that is too damped to count as a plasmon. The lowest zero that is sharp, or has little loss, is the plasmon at 4.93 eV. By axis, the lowest plasmons are: none under 8 eV (a zero at 4.90 eV is too damped) along a, none under 8 eV (a zero at 2.12 eV is too damped) along b and 4.93 eV (a zero at 2.68 eV is too damped) along c.", "Up to 8 eV, the mean ε₂ of the transitions between bands has a local peak of 6.2 at 5.8 eV. For light polarised along c, the ε₂ of the transitions between bands is already over 1 at 0.3 eV, the lowest energy that is looked at, so no onset is given. It is over 1 at the plasmon, so no clear window, in which it would stay under 1, opens there.", "At 633 nm, by axis, ε is −13 + 16i along a, −3.4 + 16i along b and −6.4 + 11i along c. Depending on the polarisation, it reflects 70% along a, 54% along b and 59% along c, a contrast of 15 points by the unrounded values.", "Between 0.5 and 5 eV, a small sphere of it in water absorbs with its most prominent peak at 4.76 eV, where its cross-section for each volume is 92 μm² per μm³ and ε is −1.7 + 4.0i for the polarisation that absorbs most. The sphere's plasmon needs ε₁ near −3.5 and a small ε₂.", "From 4.90 eV to 5.96 eV, ε₁ is negative for one polarisation and positive for another, and that is the widest of several such stretches. But to count as hyperbolic it has to be larger in size than ε₂ in both, and no such range is 0.05 eV wide. Within that stretch it comes nearest at 5.24 eV, where ε is 1.0 + 5.6i along a, −2.2 + 5.6i along b and 2.4 + 6.0i along c."]}, "run_times": {"this_property": ["r²SCAN single point with independent-particle optics (8 atoms, 480 k-points, 240-point k-mesh for the optics, 118 bands, k·p interpolation between the k-points): 88 s on 4 vCPUs (AMD EPYC)."]}}